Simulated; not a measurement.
{"formula": "Zr2MoPd", "space_group": "P4/mmm", "property": "Bader charges", "method": {"name": "r²SCAN, with Bader's analysis of the density", "program": "our DFT code", "known_error": "In our tests on over 100 crystals, our DFT code's and VASP's mean charges of an element differed by 0.01 e in the median, and by about 0.3 e at most, in perchlorates, where our DFT code's match a calculation with all the electrons."}, "notes": ["A Bader charge is not an oxidation state: in a salt it's usually smaller, and in an alloy it also counts how the atoms share the space.", "Our own script averages the atoms' charges, and gives any maximum of the density on a bond between two like atoms of a non-metal or metalloid to those atoms.", "Electrons between the atoms, as in an electride, count as an atom's unless the density has a maximum there."], "values": {"mean_charges_e": {"Zr": 1.31, "Mo": -1.06, "Pd": -1.56}, "mean_basin_volumes_Å3": {"Zr": 14.6, "Mo": 22.1, "Pd": 22.3}}, "structure": {"cell": {"a": 4.67, "c": 3.375}, "sites": [["Zr", "2e", 0, 0.5, 0.5], ["Mo", "1a", 0, 0, 0], ["Pd", "1c", 0.5, 0.5, 0]], "relaxed_in": "r²SCAN", "starting_structure": "a calculated one from the Alexandria database"}, "ground_state": {"method": "r²SCAN", "program": "our DFT code", "energy_above_hull_meV_per_atom": 66, "magnetic_order": "none"}, "notes_on_the_results": {"notes": ["The remaining notes are on the crystal's structure and ground state.", "The crystal lies 66 meV per atom above another structure of this formula, one from OQMD in space group P4/mmm too but with its atoms arranged differently."]}, "run_times": {"this_property": ["Our DFT code, r²SCAN single point with Bader charges (4 atoms, 2,744 k-points): 29 s on 4 vCPUs (Intel Xeon)."]}}